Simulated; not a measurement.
{"formula": "Y3CoIn3Sn2", "space_group": "P-62m", "property": "electric field gradients and quadrupole couplings", "method": {"name": "r²SCAN", "program": "dft", "known_error": "In our tests on 74 crystals, none a known magnet or with a U, 83 quadrupole couplings lay typically 10% from the measured ones, but small ones can be far off, and in four salts with nearly degenerate d orbitals Fe's Mössbauer splittings were mostly 1.6 to 3 times too large."}, "notes": ["The gradients are for atoms at rest. Vzz is the tensor's principal value of largest size. A coupling is the size of eQVzz/h, for the isotope's tabulated quadrupole moment Q (Stone, IAEA, INDC(NDS)-0833, 2021).", "Spin–orbit coupling is left out, which can move the gradients at and beside In and Sn. In our tests it moved some heavy elements' by next to nothing, and Bi's in Bi₂Se₃ by over half.", "The gradients are those of the magnetic state, whose order, uneven filling of the orbitals or slight distortion can give a site a gradient or an asymmetry that the structure's symmetry forbids. Where it makes a site's atoms differ, the largest is given. An NQR line leaves out the hyperfine field of that order, which would split it.", "The remaining notes are on the crystal's structure and ground state.", "r²SCAN puts the magnetic metals Cr, Fe and Co too low in energy beside many of their compounds, so one that has been made can seem unstable, most of all where that element is among its competing phases.", "r²SCAN can give a metal moments that are too large, or that the real one lacks, and can choose the wrong order."], "caution": "Some of these results are doubtful; see the notes after them.", "structure": {"cell": {"a": 7.554, "c": 4.331}, "sites": [["Y", "3f", 0.3839, 0, 0], ["Co", "1a", 0, 0, 0], ["In", "3g", 0.7675, 0, 0.5], ["Sn", "2d", "1/3", "2/3", 0.5]], "relaxed_in": "r²SCAN", "starting_structure": "a calculated one from the Alexandria database"}, "values": {"sites": {"Y": {"Vzz_1e21_V_per_m2": 0.91, "asymmetry": 0.22}, "Co": {"Vzz_1e21_V_per_m2": 6.24, "asymmetry": 0.0, "isotope": "59Co", "quadrupole_coupling_size_MHz": 63.4, "highest_NQR_line_MHz": 13.6}, "In": {"Vzz_1e21_V_per_m2": -13.1, "asymmetry": 0.17, "Vzz_axis": "along c", "isotope": "115In", "quadrupole_coupling_size_MHz": 244, "highest_NQR_line_MHz": 40.5}, "Sn": {"Vzz_1e21_V_per_m2": -14.2, "asymmetry": 0.0}}}, "ground_state": {"method": "r²SCAN", "program": "dft", "energy_above_hull_meV_per_atom": 24, "magnetic_order": "antiferromagnetic"}, "notes_on_the_results": {"notes": ["By Löwdin's projections, In's p orbital along the axis of Vzz holds 0.94 electrons, and the two across it 0.69 each on average. These counts move charge from anions to cations, so they compare only between sites with like neighbours, and to about 0.03 electron. In our tests such counts followed large changes of a gradient, but not always those of about 10%.", "At Y, Co and Sn, a coarser mesh of k-points may change the gradient by up to a quarter, or by 0.04 × 10²¹ V/m² where it is small."]}, "run_times": {"this_property": ["r²SCAN single point with electric field gradients, 2 runs (18 atoms, spin-polarised): 64 s (294 k-points) and 66 s (648 k-points) on 16 vCPUs (AMD EPYC).", "r²SCAN single point (18 atoms, 288 k-points, spin-polarised): 69 s on 16 vCPUs (AMD EPYC).", "Together these used 53 vCPU-minutes."]}}